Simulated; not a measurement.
{"series": "Crystals of Ga2 with 4 ligands bound by 1 C, 2 ligands bound by 1 N to 2 metal atoms", "what_changes": "the ligands, or the crystal's form", "about": "These values are gathered from the members' own records, and the series may have further members that aren't given here. A pair of members is compared in the methods that have both. The methods disagree on it if two put it in opposite orders, each by more than any stated margin, and it's otherwise too close to tell if one is within that margin. Signs are counted likewise. A percentage is null where the mean size is within the margin. Agreement between methods doesn't show that they're right.", "quantities": [{"quantity": "the static energy of sublimation, in kJ/mol", "methods_and_checks": ["Plane-wave PAW DFT in VASP 6.6.1, at 520 eV, without spin–orbit coupling. rev-vdW-DF2 relaxed the crystal, with its cell and in its starting symmetry unless a mode at Γ proved clearly unstable, and the free molecule. r²SCAN-D4, r²SCAN+rVV10 and, in all but the dearest crystals, PBE0-D4 are single points on those structures. The compound is taken to stay this crystal and to evaporate whole: melting, other crystal forms, the loss of a ligand and decomposition weren't calculated, so a value doesn't show that it can be sublimed. In a check against measurements, rev-vdW-DF2 met our marks for enthalpies and temperatures, but missed our mark for changes between like compounds. They're mostly halides, carbonyls, cyclopentadienyls and β-diketonates, with no amide or alkoxide. Some vibrations, single points and gases' shapes were redone after its first scores. On 69 measured crystals the enthalpy's mean error was 13% in rev-vdW-DF2, 13% in r²SCAN-D4, 19% in r²SCAN+rVV10 and 11% in PBE0-D4, with biases of +8%, +3%, +17% and +3%. Part of that is the measurements', as two of one compound differ by 13% on average, in the 39 that have several. In rev-vdW-DF2 the change between 92 like pairs was off by 14 kJ/mol (81% of its mean size), with the right sign in 40 of the 53 changes of 10 kJ/mol or more. On 29, the kelvins at which a measured pressure is reached were off by 8%, 12%, 8% and 12%, in that order of methods, and the pressures by a mean 1.0, 1.6, 1.0 and 1.7 powers of ten. For the 16 metal-organics, hypothetical packings included, log10 of the calculated pressure over the measured one averaged +1.2, +1.9, +0.1 and +2.4, and 9 M(acac)3's entropies of sublimation were 12 to 20% too high, which r²SCAN+rVV10's high enthalpies offset. Hypothetical packings were off by 24% in 25 enthalpies and 15% in 6 temperatures, in rev-vdW-DF2. The worst temperature, ZrBr4's, was off by -44%."], "members": [{"member": "Ga2(C2H7N2)2(Me)4 (C2H7N2 is CN(C)[NH-]; Me is [CH3-]) in P-1, COD 2204129", "rev-vdW-DF2": 99.9, "r²SCAN-D4": 98.4, "r²SCAN+rVV10": 106.8, "PBE0-D4": 95.2}, {"member": "Ga2(C5H10N)2(Me)4 (C5H10N is [NH-]C1CCCC1; Me is [CH3-]) in P4_12_12, hypothetical, packed as its analogue in COD 2010530", "rev-vdW-DF2": 122.0, "r²SCAN-D4": 113.7, "r²SCAN+rVV10": 125.2, "PBE0-D4": 114.0}, {"member": "Ga2(C4H11N2)2(Me)4 (C4H11N2 is CC(C)(C)N[NH-]; Me is [CH3-]) in Pca2_1, COD 4324148", "rev-vdW-DF2": 120.3, "r²SCAN-D4": 112.7, "r²SCAN+rVV10": 126.2, "PBE0-D4": 108.3}, {"member": "Ga2(tBu)4(CH5N2)2 (tBu is C[C-](C)C; CH5N2 is CN[NH-]) in P2_1/c, COD 4301210", "rev-vdW-DF2": 142.1, "r²SCAN-D4": 129.4, "r²SCAN+rVV10": 148.9, "PBE0-D4": 118.0}], "agreement": {"margin": 2.0, "all methods": {"on_each_member's_sign": {"agree": 4, "disagree": 0}, "on_each_pair's_order": {"agree": 5, "disagree": 0, "too_close_to_tell": 1}}, "r²SCAN-D4 against rev-vdW-DF2": {"on_each_member's_sign": {"agree": 4, "disagree": 0}, "on_each_pair's_order": {"agree": 5, "disagree": 0, "too_close_to_tell": 1}, "mean_difference": -7.52, "mean_absolute_difference_as_percent_of_the_mean_size": 6.2, "mean_absolute_difference_in_changes_between_members_as_percent_of_their_mean_size": 26.7}, "r²SCAN+rVV10 against rev-vdW-DF2": {"on_each_member's_sign": {"agree": 4, "disagree": 0}, "on_each_pair's_order": {"agree": 5, "disagree": 0, "too_close_to_tell": 1}, "mean_difference": 5.7, "mean_absolute_difference_as_percent_of_the_mean_size": 4.7, "mean_absolute_difference_in_changes_between_members_as_percent_of_their_mean_size": 9.4}, "PBE0-D4 against rev-vdW-DF2": {"on_each_member's_sign": {"agree": 4, "disagree": 0}, "on_each_pair's_order": {"agree": 5, "disagree": 0, "too_close_to_tell": 1}, "mean_difference": -12.2, "mean_absolute_difference_as_percent_of_the_mean_size": 10.1, "mean_absolute_difference_in_changes_between_members_as_percent_of_their_mean_size": 48.5}}}, {"quantity": "the temperature at which the crystal's vapour pressure is 133 Pa, in K", "methods_and_checks": ["Plane-wave PAW DFT in VASP 6.6.1, at 520 eV, without spin–orbit coupling. rev-vdW-DF2 relaxed the crystal, with its cell and in its starting symmetry unless a mode at Γ proved clearly unstable, and the free molecule. r²SCAN-D4, r²SCAN+rVV10 and, in all but the dearest crystals, PBE0-D4 are single points on those structures. The compound is taken to stay this crystal and to evaporate whole: melting, other crystal forms, the loss of a ligand and decomposition weren't calculated, so a value doesn't show that it can be sublimed. Every method shares rev-vdW-DF2's harmonic vibrations. The crystal has no thermal expansion or disorder, which overstates the entropy of sublimation and the pressure. The gas is ideal, with one conformer and any mirror image. Above its melting point the real pressure is the liquid's, which is lower. In a check against measurements, rev-vdW-DF2 met our marks for enthalpies and temperatures, but missed our mark for changes between like compounds. They're mostly halides, carbonyls, cyclopentadienyls and β-diketonates, with no amide or alkoxide. Some vibrations, single points and gases' shapes were redone after its first scores. On 69 measured crystals the enthalpy's mean error was 13% in rev-vdW-DF2, 13% in r²SCAN-D4, 19% in r²SCAN+rVV10 and 11% in PBE0-D4, with biases of +8%, +3%, +17% and +3%. Part of that is the measurements', as two of one compound differ by 13% on average, in the 39 that have several. In rev-vdW-DF2 the change between 92 like pairs was off by 14 kJ/mol (81% of its mean size), with the right sign in 40 of the 53 changes of 10 kJ/mol or more. On 29, the kelvins at which a measured pressure is reached were off by 8%, 12%, 8% and 12%, in that order of methods, and the pressures by a mean 1.0, 1.6, 1.0 and 1.7 powers of ten. For the 16 metal-organics, hypothetical packings included, log10 of the calculated pressure over the measured one averaged +1.2, +1.9, +0.1 and +2.4, and 9 M(acac)3's entropies of sublimation were 12 to 20% too high, which r²SCAN+rVV10's high enthalpies offset. Hypothetical packings were off by 24% in 25 enthalpies and 15% in 6 temperatures, in rev-vdW-DF2. The worst temperature, ZrBr4's, was off by -44%."], "members": [{"member": "Ga2(C2H7N2)2(Me)4 (C2H7N2 is CN(C)[NH-]; Me is [CH3-]) in P-1, COD 2204129", "rev-vdW-DF2": 338.0, "r²SCAN-D4": 332.0, "r²SCAN+rVV10": 362.0, "PBE0-D4": 321.0}, {"member": "Ga2(C5H10N)2(Me)4 (C5H10N is [NH-]C1CCCC1; Me is [CH3-]) in P4_12_12, hypothetical, packed as its analogue in COD 2010530", "rev-vdW-DF2": 389.0, "r²SCAN-D4": 361.0, "r²SCAN+rVV10": 399.0, "PBE0-D4": 362.0}], "agreement": {"margin": 5.0, "all methods": {"on_each_member's_sign": {"agree": 2, "disagree": 0}, "on_each_pair's_order": {"agree": 1, "disagree": 0}}, "r²SCAN-D4 against rev-vdW-DF2": {"on_each_member's_sign": {"agree": 2, "disagree": 0}, "on_each_pair's_order": {"agree": 1, "disagree": 0}, "mean_difference": -17.0, "mean_absolute_difference_as_percent_of_the_mean_size": 4.7, "mean_absolute_difference_in_changes_between_members_as_percent_of_their_mean_size": 43.1}, "r²SCAN+rVV10 against rev-vdW-DF2": {"on_each_member's_sign": {"agree": 2, "disagree": 0}, "on_each_pair's_order": {"agree": 1, "disagree": 0}, "mean_difference": 17.0, "mean_absolute_difference_as_percent_of_the_mean_size": 4.7, "mean_absolute_difference_in_changes_between_members_as_percent_of_their_mean_size": 27.5}, "PBE0-D4 against rev-vdW-DF2": {"on_each_member's_sign": {"agree": 2, "disagree": 0}, "on_each_pair's_order": {"agree": 1, "disagree": 0}, "mean_difference": -22.0, "mean_absolute_difference_as_percent_of_the_mean_size": 6.1, "mean_absolute_difference_in_changes_between_members_as_percent_of_their_mean_size": 19.6}}}]}